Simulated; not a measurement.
{"material": "Cr(110) on ZrO₂(−111) (baddeleyite structure)", "family": "metal films on oxides and halides", "design": {"metal": "Cr(110)", "substrate": "ZrO2(-111)"}, "interface": "Cr(110) on ZrO₂(−111) (baddeleyite structure)", "metal_structure": "bcc", "model": "A clean film on a clean face, at 0 K. It is strained to a common cell with at least six of its atoms to a layer, and never to a smaller one or a multiple of that, even where the two lattices match, so it usually meets the face at many different sites. The work of adhesion is the work to part them, or twice the metal's surface energy if that is less. The contact angle follows from it by the Young–Dupré equation.", "method": "r²SCAN+rVV10 with PAW at 450 eV, in our DFT code. The learned potential PET-MAD searched for the face's reconstruction and the film's placing, and DFT relaxed the lowest that it found, with the ceramic's lower half held and the film's outer layers rigid. There is no dipole correction. Each material's crystal and surface energy, and an insulator's band edges, were calculated once beforehand, and aren't among this design's timed runs.", "check_against_measurements": {"summary": "The work of adhesion was compared with published wetting, mostly read at second hand (Harding 1970, Ogino 1973, Li 1992, Gladkikh 2015, and others). Nearly all is of liquid drops, whose works were divided by 0.78, the median ratio of the liquids' measured tensions to the calculated surface energies. On 46 pairs, changes were 0.73 J/m² off, against 0.84 for predicting none, but changes of substrate alone were no better than predicting none, and Fe, Co and Ni on silica came out about 1 J/m² too low. So the least change is supported only for a change of metal. A single contact angle, fitted to all pairs, does better, at 0.60. Pairs that reacted in the laboratory were left out, though some are allowed here, such as Ti on MgO. The angle was not scored, and the height and the barrier are unchecked. Three pairs that were found later, on Y₂O₃ and BaTiO₃, were missed by 0.4 to 0.6 J/m², and leave those figures nearly as they are. Only 16 of the listed crystals were compared, so the rest are unchecked, as are films of Sb, Bi and compounds.", "properties": {"work of adhesion": {"bar": "missed, with an error in a change of 0.73 J/m² where at most 0.45 was allowed, and 73% of signs right where 80% were needed", "least_change_taken_as_resolved": "0.8 J/m²"}}, "failed": {"a work of adhesion's change between two substrates": "an error in a change of 0.68 J/m², against a bar of 0.45 and 0.60 for predicting no change"}}, "warnings": ["This method makes chromium far too magnetic, with 2.4 to 2.8 μB inside test films and a lattice constant of 2.945 Å in our DFT code, and 2.7 μB and 2.950 Å for the crystal in VASP, against a measured 0.62 μB and 2.884 Å (as quoted by Harris-Lee et al. 2021, arXiv:2103.02532). Held nonmagnetic, in cells of other strains, its surface energy was a quarter higher, and its work to part about 0.1 J/m² higher on three oxides and 1.0 higher on one nitride. So its values needn't be real chromium's.", "The pair was screened for reactions by a potential with no spin, which can miss this metal's."], "work_of_adhesion_J_per_m2": 2.08, "work_to_part_J_per_m2": 2.08, "work_to_part_before_sides_relax_J_per_m2": 2.77, "work_to_part_by_PET_MAD_J_per_m2": 2.06, "given_back_as_sides_relax_J_per_m2": {"film": 0.09, "ceramic": 0.6}, "contact_angle_degrees": 110, "metal_surface_energy_J_per_m2": 3.13, "ceramic_surface_energy_mean_of_both_faces_J_per_m2": 1.38, "first_layer_above_highest_ceramic_atom_angstrom": 1.33, "first_layer_to_nearest_ceramic_atom": {"Cr–O": {"least_angstrom": 2.02, "mean_angstrom": 2.14, "film_atoms": 14, "film_atoms_near_the_least": 14, "near_means_within_angstrom": 0.35}, "Cr–Zr": {"least_angstrom": 2.77, "mean_angstrom": 3.06, "film_atoms": 14, "film_atoms_near_the_least": 10, "near_means_within_angstrom": 0.35}}, "in_the_top_angstrom_of_a_cell_of_the_bare_face": "4 O and 1 Zr", "area_angstrom2": 88.7, "film_principal_strains": [0.0643, -0.0294], "angle_as_laid_between_film_shortest_in_plane_bond_and_face_shortest_repeat_degrees": 21.1, "k_mesh": [4, 2, 1], "electron_barrier_with_HSE06_edges_eV": 1.1, "ceramic_HSE06_gap_on_its_mesh_eV": 5.23, "barrier_range_over_the_middle_atoms_eV": 0.73, "barrier_definition": "The bulk's HSE06 conduction edge, lined up on the electrostatic potential at the slab's middle atoms, less the slab's r²SCAN+rVV10 Fermi level. The range is the span of those atoms' line-ups. That span is between single sites of a thin, relaxed slab, and isn't the mean's error. In 173 test designs the innermost atoms alone moved the mean by at most about 0.25 eV.", "bulk_HSE06_and_r2SCAN_edges_seconds_on_16_CPUs": 103, "crystals": ["ZrO₂ is indexed in P21/c, with a = 5.131 Å, b = 5.232 Å, c = 5.290 Å, β = 99.2°, as DFT relaxed it."], "structure_relaxed_by_PET_MAD": {"cell_angstrom": [[3.255, 6.566, 0.0], [-10.254, 6.566, 0.0], [0.0, 0.0, 27.083]], "elements": ["O", "O", "O", "O", "O", "O", "Zr", "Zr", "O", "O", "Zr", "Zr", "Zr", "Zr", "O", "O", "Zr", "Zr", "O", "O", "O", "O", "O", "O", "O", "O", "O", "O", "O", "O", "Zr", "Zr", "O", "O", "Zr", "Zr", "Zr", "Zr", "O", "O", "Zr", "Zr", "O", "O", "O", "O", "O", "O", "O", "O", "O", "O", "O", "O", "Zr", "Zr", "O", "O", "Zr", "Zr", "Zr", "Zr", "O", "O", "Zr", "Zr", "O", "O", "O", "O", "O", "O", "Cr", "Cr", "Cr", "Cr", "Cr", "Cr", "Cr", "Cr", "Cr", "Cr", "Cr", "Cr", "Cr", "Cr", "Cr", "Cr", "Cr", "Cr", "Cr", "Cr", "Cr", "Cr", "Cr", "Cr", "Cr", "Cr", "Cr", "Cr", "Cr", "Cr", "Cr", "Cr", "Cr", "Cr", "Cr", "Cr", "Cr", "Cr", "Cr", "Cr", "Cr", "Cr", "Cr", "Cr", "Cr", "Cr", "Cr", "Cr", "Cr", "Cr", "Cr", "Cr", "Cr", "Cr", "Cr", "Cr"], "positions_angstrom": [[-1.772, 8.137, 5.5], [-8.527, 8.137, 5.5], [-2.052, 2.448, 5.938], [-5.552, 9.013, 5.938], [-3.531, 5.801, 6.017], [-7.031, 12.367, 6.017], [-0.044, 1.498, 6.373], [-3.543, 8.064, 6.373], [0.113, 3.634, 6.358], [-3.386, 10.199, 6.358], [-1.899, 4.407, 6.643], [-5.399, 10.973, 6.643], [1.436, 5.115, 6.913], [-5.319, 5.115, 6.913], [-0.53, 6.0, 6.698], [-7.284, 6.0, 6.698], [-0.401, 8.067, 6.938], [-7.156, 8.067, 6.938], [-3.859, 3.671, 7.44], [-7.359, 10.236, 7.44], [1.6, 7.091, 7.634], [-5.155, 7.091, 7.634], [-2.37, 8.015, 7.989], [-9.124, 8.015, 7.989], [-1.653, 4.09, 8.623], [-5.153, 10.656, 8.623], [1.15, 4.805, 9.0], [-5.605, 4.805, 9.0], [-0.13, 8.273, 9.226], [-6.884, 8.273, 9.226], [-3.63, 3.917, 9.546], [-7.13, 10.483, 9.546], [-3.412, 5.962, 9.634], [-6.912, 12.528, 9.634], [1.375, 6.855, 9.808], [-5.38, 6.855, 9.808], [-2.111, 7.52, 9.969], [-8.865, 7.52, 9.969], [-0.594, 1.842, 10.21], [-4.094, 8.407, 10.21], [-0.371, 3.877, 10.24], [-3.871, 10.443, 10.24], [-0.591, 6.091, 10.568], [-7.345, 6.091, 10.568], [-1.876, 9.554, 10.781], [-8.631, 9.554, 10.781], [-2.32, 3.842, 11.16], [-5.82, 10.408, 11.16], [1.597, 6.273, 11.842], [-5.158, 6.273, 11.842], [-2.35, 7.258, 12.154], [-9.104, 7.258, 12.154], [-0.097, 4.057, 12.42], [-3.597, 10.623, 12.42], [-0.372, 6.297, 12.684], [-7.126, 6.297, 12.684], [-0.104, 8.312, 12.766], [-6.858, 8.312, 12.766], [-2.112, 9.215, 13.01], [1.388, 2.649, 13.01], [-2.043, 3.306, 13.175], [-5.543, 9.872, 13.175], [-4.044, 4.106, 13.584], [-7.544, 10.672, 13.584], [2.97, 6.264, 13.358], [-3.785, 6.264, 13.358], [-0.512, 1.879, 13.933], [-4.012, 8.445, 13.933], [-1.92, 5.353, 13.732], [-5.42, 11.919, 13.732], [0.876, 6.156, 14.473], [-5.878, 6.156, 14.473], [-4.212, 16.781, 15.64], [-8.088, 12.952, 15.948], [-8.414, 15.721, 15.799], [-12.934, 14.828, 15.686], [-9.16, 18.564, 15.713], [-13.426, 17.756, 15.73], [-3.776, 13.986, 15.683], [-4.914, 9.155, 15.799], [-5.66, 11.998, 15.713], [-6.179, 14.828, 15.686], [-10.53, 13.986, 15.683], [-6.671, 17.756, 15.73], [-10.966, 16.781, 15.64], [-11.588, 19.517, 15.948], [-5.33, 10.639, 17.575], [-5.864, 13.457, 17.579], [-6.359, 16.272, 17.556], [-10.725, 15.323, 17.536], [-10.243, 12.504, 17.593], [-11.252, 18.106, 17.602], [-11.78, 20.974, 17.62], [-3.97, 15.323, 17.536], [-7.752, 11.541, 17.602], [-8.28, 14.408, 17.62], [-9.363, 20.022, 17.579], [-8.83, 17.205, 17.575], [-13.114, 16.272, 17.556], [-3.489, 12.504, 17.593], [-4.237, 16.731, 19.5], [-8.027, 12.979, 19.5], [-8.562, 15.793, 19.5], [-12.887, 14.855, 19.5], [-9.097, 18.606, 19.5], [-13.422, 17.668, 19.5], [-3.702, 13.917, 19.5], [-5.062, 9.227, 19.5], [-5.597, 12.041, 19.5], [-6.132, 14.855, 19.5], [-10.457, 13.917, 19.5], [-6.667, 17.668, 19.5], [-10.992, 16.73, 19.5], [-11.527, 19.544, 19.5], [-5.33, 10.634, 21.582], [-5.865, 13.448, 21.582], [-6.4, 16.262, 21.582], [-10.724, 15.324, 21.582], [-10.189, 12.51, 21.582], [-11.259, 18.138, 21.582], [-11.794, 20.951, 21.582], [-3.97, 15.324, 21.582], [-7.759, 11.572, 21.582], [-8.294, 14.386, 21.582], [-9.364, 20.013, 21.582], [-8.83, 17.2, 21.582], [-13.154, 16.262, 21.582], [-3.435, 12.51, 21.582]]}, "structure_relaxed_by_DFT": {"cell_angstrom": [[3.255, 6.566, 0.0], [-10.254, 6.566, 0.0], [0.0, 0.0, 27.083]], "elements": ["O", "O", "O", "O", "O", "O", "Zr", "Zr", "O", "O", "Zr", "Zr", "Zr", "Zr", "O", "O", "Zr", "Zr", "O", "O", "O", "O", "O", "O", "O", "O", "O", "O", "O", "O", "Zr", "Zr", "O", "O", "Zr", "Zr", "Zr", "Zr", "O", "O", "Zr", "Zr", "O", "O", "O", "O", "O", "O", "O", "O", "O", "O", "O", "O", "Zr", "Zr", "O", "O", "Zr", "Zr", "Zr", "Zr", "O", "O", "Zr", "Zr", "O", "O", "O", "O", "O", "O", "Cr", "Cr", "Cr", "Cr", "Cr", "Cr", "Cr", "Cr", "Cr", "Cr", "Cr", "Cr", "Cr", "Cr", "Cr", "Cr", "Cr", "Cr", "Cr", "Cr", "Cr", "Cr", "Cr", "Cr", "Cr", "Cr", "Cr", "Cr", "Cr", "Cr", "Cr", "Cr", "Cr", "Cr", "Cr", "Cr", "Cr", "Cr", "Cr", "Cr", "Cr", "Cr", "Cr", "Cr", "Cr", "Cr", "Cr", "Cr", "Cr", "Cr", "Cr", "Cr", "Cr", "Cr", "Cr", "Cr"], "positions_angstrom": [[-1.772, 8.137, 5.5], [-8.527, 8.137, 5.5], [-2.052, 2.448, 5.938], [-5.552, 9.013, 5.938], [-3.531, 5.801, 6.017], [-7.031, 12.367, 6.017], [-0.044, 1.498, 6.373], [-3.543, 8.064, 6.373], [0.113, 3.634, 6.358], [-3.386, 10.199, 6.358], [-1.899, 4.407, 6.643], [-5.399, 10.973, 6.643], [1.436, 5.115, 6.913], [-5.319, 5.115, 6.913], [-0.53, 6.0, 6.698], [-7.284, 6.0, 6.698], [-0.401, 8.067, 6.938], [-7.156, 8.067, 6.938], [-3.859, 3.671, 7.44], [-7.359, 10.236, 7.44], [1.6, 7.091, 7.634], [-5.155, 7.091, 7.634], [-2.37, 8.015, 7.989], [-9.124, 8.015, 7.989], [-1.653, 4.09, 8.623], [-5.153, 10.656, 8.623], [1.15, 4.805, 9.0], [-5.605, 4.805, 9.0], [-0.13, 8.273, 9.226], [-6.884, 8.273, 9.226], [-3.63, 3.917, 9.546], [-7.13, 10.483, 9.546], [-3.412, 5.962, 9.634], [-6.912, 12.528, 9.634], [1.375, 6.855, 9.808], [-5.38, 6.855, 9.808], [-2.111, 7.52, 9.969], [-8.865, 7.52, 9.969], [-0.602, 1.845, 10.192], [-4.102, 8.411, 10.192], [-0.372, 3.886, 10.241], [-3.872, 10.451, 10.241], [-0.597, 6.086, 10.559], [-7.352, 6.086, 10.559], [-1.883, 9.558, 10.76], [-8.638, 9.558, 10.76], [-2.322, 3.855, 11.147], [-5.822, 10.421, 11.147], [1.6, 6.239, 11.816], [-5.155, 6.239, 11.816], [-2.364, 7.257, 12.132], [-9.119, 7.257, 12.132], [-0.105, 4.02, 12.404], [-3.605, 10.586, 12.404], [-0.351, 6.319, 12.703], [-7.106, 6.319, 12.703], [-0.084, 8.324, 12.653], [-6.839, 8.324, 12.653], [-2.117, 9.206, 12.974], [1.383, 2.64, 12.974], [-2.033, 3.294, 13.15], [-5.533, 9.86, 13.15], [-4.042, 4.09, 13.525], [-7.541, 10.656, 13.525], [2.964, 6.252, 13.333], [-3.791, 6.252, 13.333], [-0.501, 1.85, 13.938], [-4.001, 8.416, 13.938], [-1.921, 5.342, 13.7], [-5.421, 11.908, 13.7], [0.914, 6.167, 14.436], [-5.841, 6.167, 14.436], [-4.277, 16.706, 15.593], [-8.059, 12.93, 15.989], [-8.556, 15.721, 15.848], [-12.948, 14.823, 15.702], [-9.204, 18.566, 15.713], [-13.486, 17.7, 15.779], [-3.781, 13.872, 15.744], [-5.056, 9.155, 15.848], [-5.704, 12.0, 15.713], [-6.194, 14.823, 15.702], [-10.536, 13.872, 15.744], [-6.732, 17.7, 15.779], [-11.032, 16.706, 15.593], [-11.559, 19.495, 15.989], [-5.364, 10.603, 17.827], [-5.892, 13.424, 17.838], [-6.41, 16.236, 17.82], [-10.772, 15.293, 17.807], [-10.24, 12.478, 17.87], [-11.269, 18.089, 17.852], [-11.827, 20.924, 17.889], [-4.018, 15.293, 17.807], [-7.769, 11.523, 17.852], [-8.327, 14.358, 17.889], [-9.392, 19.99, 17.838], [-8.864, 17.168, 17.827], [-13.165, 16.236, 17.82], [-3.486, 12.478, 17.87], [-4.267, 16.701, 19.914], [-8.056, 12.949, 19.914], [-8.592, 15.763, 19.914], [-12.916, 14.825, 19.914], [-9.127, 18.577, 19.914], [-13.451, 17.639, 19.914], [-3.732, 13.887, 19.914], [-5.092, 9.197, 19.915], [-5.627, 12.011, 19.915], [-6.162, 14.825, 19.915], [-10.486, 13.887, 19.915], [-6.697, 17.639, 19.915], [-11.021, 16.701, 19.915], [-11.556, 19.514, 19.915], [-5.359, 10.604, 21.997], [-5.894, 13.418, 21.997], [-6.429, 16.232, 21.997], [-10.754, 15.294, 21.997], [-10.219, 12.48, 21.997], [-11.289, 18.108, 21.997], [-11.824, 20.922, 21.997], [-3.999, 15.294, 21.997], [-7.789, 11.542, 21.997], [-8.324, 14.356, 21.997], [-9.394, 19.984, 21.997], [-8.859, 17.17, 21.997], [-13.184, 16.232, 21.997], [-3.464, 12.48, 21.997]]}, "run_times": ["search of a film's placings with PET-MAD (128 atoms): 113 s on 16 vCPUs (AMD EPYC).", "r²SCAN+rVV10 relaxation of a slab in our DFT code (128 atoms): 485 s on 60 vCPUs (AMD EPYC).", "r²SCAN+rVV10 relaxation of a slab in our DFT code, 5 runs (56 to 72 atoms): 54 to 301 s each on 16 vCPUs (AMD EPYC, Intel Xeon).", "r²SCAN+rVV10 levels of a slab in our DFT code (128 atoms): 91 s on 60 vCPUs (AMD EPYC)."]}